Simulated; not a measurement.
{"formula": "CsK2Np2O7", "space_group": "P2_1/m", "property": "magnetic ground state among collinear orders", "method": {"name": "r²SCAN", "program": "dft", "known_error": "On compounds of Ce, Yb and the actinides in our tests, it told rightly whether a magnet has a net moment or is an antiferromagnet in 29 of 41, and gave moments to 30 of 43 that have no magnetic order."}, "notes": ["The moments are spins alone, and a site's is that within a sphere whose radius is about 0.4 of its atom's shortest bond.", "A label such as Np2 counts that element's sites, in the structure's order.", "A partly filled 5f shell has several states in r²SCAN, and a calculation can end in one that is up to 0.1 eV per atom above the lowest, with another gap and another ranking of the magnetic orders. An order of the 5f electrons can distort a crystal far more here than it really does: in our tests it strained a cubic one by 3.5%.", "The moments on neptunium are the spins alone, without the orbital moment, which opposes the spin and is usually as large or larger. The real moments on neptunium, and their order, may be quite different, or they may vanish.", "r²SCAN puts the filled 5f levels of neptunium too high and the empty ones too low, so the real gap may be much wider than r²SCAN's, as it was by 1.5 to 2 eV in our tests of three dioxides."], "caution": "Some of these results are doubtful; see the notes after them.", "structure": {"cell": {"a": 6.159, "b": 6.167, "c": 11.462, "beta": 105.37}, "sites": [["Cs", "2e", 0.2498, 0.25, 0.0001], ["K", "2e", 0.0592, 0.25, 0.6193], ["K", "2e", 0.4389, 0.25, 0.3803], ["Np", "2e", 0.6467, 0.25, 0.7949], ["Np", "2e", 0.8502, 0.25, 0.1991], ["O", "2e", 0.558, 0.25, 0.6181], ["O", "2e", 0.7584, 0.25, 0.0202], ["O", "2e", 0.9385, 0.25, 0.3703], ["O", "4f", 0.1159, 0.5142, 0.2037], ["O", "4f", 0.4109, 0.0139, 0.7967]], "relaxed_in": "r²SCAN", "starting_structure": "a calculated one from the Alexandria database"}, "values": {"magnetic_order": "antiferromagnetic", "kind_of_order_is_decided_in_this_method": true, "net_moment_μB_per_formula_unit": 0.0, "site_moments_μB": {"Np2": [1.6, -1.6], "Np1": [1.04, -1.04], "O2": [0.06, -0.06], "O3": [0.1, -0.1], "O1": [0.06, -0.06], "O5": [0.05, -0.05], "O4": [0.05, -0.05]}, "list_of_orders": [{"order": "the ground state's order (spins opposed in none of the Np1–Np2 pairs at 4.36 Å, all at 4.47 Å and all of the Np1–Np1 pairs at 7.21 Å)", "energy_meV_per_magnetic_atom": -5.5}, {"order": "spins opposed in none of the Np1–Np2 pairs at 4.36 Å, all at 4.47 Å and none of the Np1–Np1 pairs at 7.21 Å", "energy_meV_per_magnetic_atom": -5.5}, {"order": "spins opposed in half of the Np1–Np2 pairs at 4.36 Å, all at 4.47 Å and none of the Np1–Np1 pairs at 7.21 Å", "energy_meV_per_magnetic_atom": -3.5}, {"order": "spins opposed in all of the Np1–Np2 pairs at 4.36 Å, all at 4.47 Å and none of the Np1–Np1 pairs at 7.21 Å", "energy_meV_per_magnetic_atom": -0.1}, {"order": "parallel spins", "energy_meV_per_magnetic_atom": 0}]}, "ground_state": {"method": "r²SCAN", "program": "dft", "energy_above_hull_meV_per_atom": null}, "notes_on_the_results": {"notes": ["By their coarse meshes of k-points, the list's energies can be several meV off.", "The crystal's structure is within 0.1 Å of space group Cmcm.", "The crystal's relaxation began in space group I4/mmm with 12 atoms in the primitive cell, and didn't keep that symmetry.", "Spins are parallel out to 4.36 Å, and opposed in all of the Np1–Np2 pairs at 4.47 Å and in none of the Np1–Np1 pairs at 6.16 Å. The spins form alternating (001) layers, 4.5 to 6.6 Å apart. The pairs that O bridges at over 140° are Np–O–Np at 4.36 Å (179°), all parallel; and Np–O–Np at 4.47 Å (179°), all opposed.", "This is the lowest state found from 28 collinear starts. The list's distances and energies, per Np, are from rougher runs with fewer k-points, on the structure relaxed from parallel spins. With the two compared states relaxed and with the full k-points, this state lies 5.5 meV per Np below parallel spins. The list leaves out further states, from −3.5 up.", "The f electrons can settle in several states here, and a plain start needn't reach the lowest. So after a first relaxation and search of the magnetic orders, the DFT code searched for it, on coarse settings and with no symmetry imposed. The r²SCAN structure and order were then found again, starting from that search's orbitals, which may have less symmetry than the structure that is given. A lower state may still exist, as in a larger cell. The starts and orders that this record tells of are the second search's. Each search of the orbitals was also tried with a negligible U, of 10⁻⁶ eV, which can change where it ends. The crystal isn't compared with competing phases, since their orbitals weren't searched in that way. The ground state wasn't run with spin–orbit coupling, since such a run can't be started from chosen orbitals here."]}}